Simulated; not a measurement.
{"formula": "Na3CeY2Se6", "space_group": "C2/m", "property": "magnetic ground state among collinear orders", "method": {"name": "r²SCAN+rVV10", "program": "dft", "known_error": "On compounds of Ce, Yb and the actinides in our tests, it told rightly whether a magnet has a net moment or is an antiferromagnet in 29 of 41, and gave moments to 30 of 43 that have no magnetic order. Its competing phases and elements may have used any of our builds. Put on one zero, their energies agreed within 0.13 meV per atom in nine of ten, but about one magnetic run in fifty ended in another state."}, "notes": ["The moments are spins alone, and a site's is that within a sphere whose radius is about 0.4 of its atom's shortest bond.", "r²SCAN leaves the 4f electron of trivalent Ce at the Fermi level, which can make an insulator a metal. A partly filled 4f shell has several states in r²SCAN, and a calculation can end in one that is up to 0.1 eV per atom above the lowest.", "The moment on Ce is the spin alone, without the orbital moment, which opposes the spin and is usually larger."], "caution": "Some of these results are doubtful; see the notes after them.", "values": {"magnetic_order": "ferromagnetic", "kind_of_order_is_decided_in_this_method": false, "net_moment_μB_per_formula_unit": 1.0, "magnetisation_T": 0.037, "site_moments_μB": {"Ce": 1.01}, "list_of_orders": [{"order": "spins opposed in none of the Ce–Ce pairs at 7.23 Å and all at 7.27 Å", "energy_meV_per_magnetic_atom": 0.0}, {"order": "parallel spins", "energy_meV_per_magnetic_atom": 0}, {"order": "spins opposed in 2/3 of the Ce–Ce pairs at 7.23 Å and none at 7.27 Å", "energy_meV_per_magnetic_atom": 0.2}, {"order": "spins opposed in 2/3 of the Ce–Ce pairs at 7.23 Å and all at 7.27 Å", "energy_meV_per_magnetic_atom": 0.3}]}, "structure": {"cell": {"a": 7.232, "b": 12.529, "c": 7.274, "beta": 109.39}, "sites": [["Na", "2a", 0, 0, 0], ["Na", "4g", 0, 0.3347, 0], ["Ce", "2d", 0, 0.5, 0.5], ["Y", "4h", 0, 0.1669, 0.5], ["Se", "4i", 0.2361, 0, 0.7358], ["Se", "8j", 0.2498, 0.3288, 0.7353]], "relaxed_in": "r²SCAN+rVV10", "starting_structure": "a calculated one from the Alexandria database"}, "ground_state": {"method": "r²SCAN+rVV10", "program": "dft", "energy_above_hull_meV_per_atom": 4}, "notes_on_the_results": {"notes": ["By their coarse meshes of k-points, the list's energies can be several meV off.", "The magnetic order is undecided, since the lowest states are too close to rank with confidence. One of them has opposed spins and no net moment, and the values are for another. The spins lie 7.2 Å or more apart and hardly couple, so they would be paramagnetic at all but the lowest temperatures.", "This is the lowest state found from seven collinear starts. The list's distances and energies, per Ce, are from rougher runs with fewer k-points, on the structure relaxed from parallel spins. With the full k-points, and relaxed only where that promised a gain, the best other state lies within 0.1 meV per Ce of it. The list leaves out the state without moments, which lies at +671.", "Beside the open 4f shell of trivalent Ce, the gap in r²SCAN+rVV10 usually opens at the 4f levels, and one of this size was typically a third of HSE06's in our tests."]}}